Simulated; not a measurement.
{"formula": "Hf2Ga3Al", "space_group": "Cmmm", "property": "electric field gradients and quadrupole couplings", "method": {"name": "r²SCAN", "program": "dft", "known_error": "In our tests on 74 crystals, 83 quadrupole couplings of various elements lay typically 10% from the measured ones, and within 25% four times in five, though small ones can be far off."}, "notes": ["The gradients are for atoms at rest. Vzz is the tensor's principal value of largest size. A coupling is the size of eQVzz/h, for the isotope's tabulated quadrupole moment Q (Stone, IAEA, INDC(NDS)-0833, 2021). A site's number counts its element's sites in the structure's order.", "Spin–orbit coupling is left out, which can move the gradients at and beside Hf. In our tests it moved some heavy elements' by next to nothing, and Bi's in Bi₂Se₃ by over half."], "caution": "Some of these results are doubtful; see the notes after them.", "values": {"sites": {"Hf": {"Vzz_1e21_V_per_m2": 7.57, "asymmetry": 0.3, "isotope": "177Hf", "quadrupole_coupling_size_MHz": 617, "highest_NQR_line_MHz": 131}, "Ga1": {"Vzz_1e21_V_per_m2": 10.7, "asymmetry": 0.39, "isotope": "69Ga", "quadrupole_coupling_size_MHz": 44.3, "highest_NQR_line_MHz": 22.7}, "Ga2": {"Vzz_1e21_V_per_m2": 7.75, "asymmetry": 0.66, "isotope": "69Ga", "quadrupole_coupling_size_MHz": 32.0, "highest_NQR_line_MHz": 17.1}, "Al": {"Vzz_1e21_V_per_m2": 3.78, "asymmetry": 0.43, "Vzz_axis": "along a", "isotope": "27Al", "quadrupole_coupling_size_MHz": 13.4, "highest_NQR_line_MHz": 3.89}}}, "structure": {"cell": {"a": 3.916, "b": 12.775, "c": 4.129}, "sites": [["Hf", "4i", 0, 0.3477, 0], ["Ga", "2a", 0, 0, 0], ["Ga", "4j", 0, 0.1757, 0.5], ["Al", "2c", 0.5, 0, 0.5]], "relaxed_in": "r²SCAN", "starting_structure": "a calculated one from the Alexandria database"}, "ground_state": {"method": "r²SCAN", "program": "dft", "energy_above_hull_meV_per_atom": 26, "magnetic_order": "none"}, "notes_on_the_results": {"notes": ["By Löwdin's projections, Al's p orbital along the axis of Vzz holds 0.53 electrons, and the two across it 0.75 each on average. These counts move charge from anions to cations, so they compare only between sites with like neighbours, and to about 0.03 electron. In our tests such counts followed large changes of a gradient, but not always those of about 10%.", "At Hf, Ga1 and Ga2, a coarser mesh of k-points may change the gradient by up to a quarter, or by 0.04 × 10²¹ V/m² where it is small."]}, "run_times": {"this_property": ["r²SCAN single point with electric field gradients, 2 runs (6 atoms): 11 s (3,822 k-points) and 14 s (1,920 k-points) on 16 vCPUs (AMD EPYC).", "r²SCAN single point (6 atoms, 864 k-points): 24 s on 4 vCPUs (AMD EPYC).", "Together these used 8.3 vCPU-minutes."]}}